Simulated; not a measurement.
{"formula": "Ca4SbPO", "space_group": "I4mm", "property": "Raman spectrum", "method": {"name": "harmonic modes at Γ, from force constants, Born charges and Raman tensors by perturbation theory in r²SCAN, with Placzek's formula for a powder's areas at 532 nm and 300 K, off resonance", "program": "The DFT code, with our own scripts for the modes, their symmetries and their areas", "known_error": "In our tests on 40 insulators, half of 110 measured Raman lines were met within 1.4%, and nine in ten within 7%; the line of largest area was the one that is measured strongest in 8 of 10 crystals (whose spectra we took from memory), and no efficiency was set against a measured one."}, "notes": ["Strongest means of largest area. Widths aren't calculated, and a narrow line may stand taller.", "Only a few kinds of bond are examined in naming a mode's motion, so it may also stretch others.", "Stability away from Γ wasn't calculated.", "The values leave out spin–orbit coupling.", "The remaining notes are on the crystal's structure and ground state.", "The gap in r²SCAN is typically 20 to 30% too narrow, by our tests.", "With spin–orbit coupling a gap in r²SCAN is usually too narrow, so it needn't be nearer the real one than the gap without."], "caution": "Some of these results are doubtful; see the notes after them.", "values": {"lines_allowed_by_symmetry": 12, "strongest_line_cm-1": 147, "strongest_line_percent_of_area": 45, "strongest_line_efficiency_1e-9_per_cm_per_sr": 200, "total_efficiency_1e-9_per_cm_per_sr": 450, "lines": [{"frequency_cm-1": 97, "symmetry": "E", "area_percent_of_strongest": 5, "kinetic_energy_and_motion": "Ca 58%, Sb 41%"}, {"frequency_cm-1": 111, "symmetry": "E", "area_percent_of_strongest": 21, "kinetic_energy_and_motion": "Ca 59%, P 29%"}, {"frequency_cm-1": 142, "symmetry": "B1", "area_percent_of_strongest": "<1", "kinetic_energy_and_motion": "Ca 100%"}, {"frequency_cm-1": 143, "symmetry": "A1", "area_percent_of_strongest": 38, "kinetic_energy_and_motion": "Ca 65%, Sb 27%"}, {"frequency_cm-1": 147, "symmetry": "E", "area_percent_of_strongest": 100, "kinetic_energy_and_motion": "Ca 84%"}, {"frequency_cm-1": 159, "symmetry": "A1", "area_percent_of_strongest": 5, "kinetic_energy_and_motion": "Ca 51%, Sb 35%"}, {"frequency_cm-1": 173, "symmetry": "E", "area_percent_of_strongest": 1, "kinetic_energy_and_motion": "P 54%, Ca 44%"}, {"frequency_cm-1": 244, "symmetry": "A1", "area_percent_of_strongest": 21, "kinetic_energy_and_motion": "P 69%, Ca 30%"}, {"frequency_cm-1": 255, "symmetry": "E", "area_percent_of_strongest": 12, "kinetic_energy_and_motion": "Ca 84%"}, {"frequency_cm-1": 272, "symmetry": "A1", "area_percent_of_strongest": 6, "kinetic_energy_and_motion": "Ca 80%, P 17%"}, {"frequency_cm-1": 339, "symmetry": "A1", "area_percent_of_strongest": 11, "kinetic_energy_and_motion": "O 74%, Ca 25%; stretches Ca–O"}, {"frequency_cm-1": 394, "symmetry": "E", "area_percent_of_strongest": 4, "kinetic_energy_and_motion": "O 77%, Ca 22%; stretches Ca–O"}], "optical_modes_by_where_symmetry_allows_them": {"Raman": "B1", "Raman and infrared": "5A1 + 6E"}, "mean_electronic_permittivity": 7.01}, "structure": {"cell": {"a": 4.565, "c": 16.026}, "sites": [["Ca", "2a", 0, 0, 0], ["Ca", "2a", 0, 0, 0.3506], ["Ca", "4b", 0, 0.5, 0.1572], ["Sb", "2a", 0, 0, 0.8033], ["P", "2a", 0, 0, 0.5309], ["O", "2a", 0, 0, 0.1444]], "relaxed_in": "r²SCAN", "starting_structure": "a calculated one from the Open Quantum Materials Database"}, "ground_state": {"method": "r²SCAN", "program": "dft", "energy_above_hull_meV_per_atom": 5, "magnetic_order": "none"}, "notes_on_the_results": {"notes": ["For the three strongest lines, the sites with at least 15% of the kinetic energy are: Ca2 (76%) in the E line at 147 cm⁻¹; Ca2 (65%) and Sb (27%) in the A1 line at 143 cm⁻¹; P (69%) and Ca3 (19%) in the A1 line at 244 cm⁻¹. An element's sites are numbered in the structure's order.", "With a least direct gap of only 1.68 eV in r²SCAN, the Raman strengths are rough, and in our test a gap of 1.2 eV gave ZnO the wrong strongest line. They grow fast as a gap narrows, so any error in the gap shows in them, and a laser of 2.33 eV that is near the real gap, or above it, gives other strengths, by resonance.", "Polar modes are given at their transverse frequencies, with only the Raman area that is scattered within about 15 cm⁻¹ of those. Their longitudinal and oblique waves scatter at other frequencies, up to 436 cm⁻¹, and are left out of the lines, the total and the shares."]}, "run_times": {"this_property": ["r²SCAN DFPT Γ-point phonons, permittivity and Born charges with their ground state (7 atoms, 100 k-points, 1,600-point k-mesh for the density and further k-points of its own for the field's response): 55 s on 16 vCPUs (AMD EPYC).", "r²SCAN DFPT Raman tensors and χ⁽²⁾ with their ground state (7 atoms, 5×5×5 k-mesh, 13×13×13 k-mesh for the density and further k-points of its own for the field's response): 6.8 min on 16 vCPUs (Intel Xeon).", "Together these used 2.1 vCPU-hours."]}}